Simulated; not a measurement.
{"formula": "HfRh4Zn2Sn", "space_group": "P4/mmm", "property": "orbital make-up of the electronic states", "method": {"name": "r²SCAN, with Löwdin's projections of the states", "program": "our DFT code", "known_error": "In our tests on 61 crystals, our DFT code and VASP agreed within 0.05 eV on a centre and 1 point on a share nine times in ten, but another choice of orbitals often changes a share by 10 to 60% of itself, and typically moves a centre by 0.1 eV, or by 0.3 for an early metal's d and 0.7 for a metal's p."}, "notes": ["Our DFT code projects the states on free atoms' orbitals, made orthogonal by Löwdin's method, and our own script averages over energy, so counts and shares are approximate.", "A shell's centre is the mean energy of the middle 80% of its filled states, over all its element's atoms, and its marks are the means around their 10% and 90% points. Its count includes its share of the bonds, so a formally empty shell has one too.", "In our tests against measurement (in arXiv:1505.05245 and arXiv:2007.11150), r²SCAN put the d states of Zn and Cd 1.6 to 3.2 eV too high.", "Energies are from the Fermi level, and states are counted down to −12 eV, or −17 for Hf 5d, Zn 3d, Sn 5s and Sn 5p. A shell may have gaps between its marks, so its centre is a mean and needn't be a level. Weight in a distant band can pull a mark far out, and the centre too.", "Densities of states are of both spins, and are converged to about 5%, except beside narrow peaks and in dips. Those at the Fermi level are averaged over about 0.1 eV, so beside a steep edge they take in its tail.", "The rest of the states lies in shells that aren't named, such as most elements' outer s, or in no orbital, as between the atoms. Most metals' empty p shells aren't projected on, so their neighbours' counts and shares take in part of that weight.", "These states are calculated without spin–orbit coupling, which would split Hf 5d and Sn 5p."], "structure": {"cell": {"a": 4.303, "c": 6.478}, "sites": [["Hf", "1a", 0, 0, 0], ["Rh", "4i", 0, 0.5, 0.2532], ["Zn", "1b", 0, 0, 0.5], ["Zn", "1c", 0.5, 0.5, 0], ["Sn", "1d", 0.5, 0.5, 0.5]], "relaxed_in": "r²SCAN", "starting_structure": "a calculated one from the Open Quantum Materials Database"}, "values": {"filled_shells": {"Hf 5d": {"electrons_per_atom": 2.9, "centre_eV": -3.48, "lower_mark_eV": -6.1, "upper_mark_eV": -1.3}, "Rh 4d": {"electrons_per_atom": 8.6, "centre_eV": -2.94, "lower_mark_eV": -5.1, "upper_mark_eV": -1.5}, "Zn 3d": {"electrons_per_atom": 10.0, "centre_eV": -7.55, "lower_mark_eV": -7.7, "upper_mark_eV": -6.9}, "Sn 5s": {"electrons_per_atom": 1.3, "centre_eV": -9.05, "lower_mark_eV": -10.4, "upper_mark_eV": -4.8}, "Sn 5p": {"electrons_per_atom": 2.9, "centre_eV": -4.55, "lower_mark_eV": -7.4, "upper_mark_eV": -1.5}}, "states_at_the_fermi_level_per_eV_per_atom": 0.19, "mean_states_per_eV_per_atom_in_ranges_from_the_fermi_level": {"−1.5 to 0 eV": 0.35, "−0.3 to 0 eV": 0.2, "0 to 0.3 eV": 0.26, "0 to 1.5 eV": 0.46}, "shares_at_the_fermi_level_percent": {"Rh 4d": 54, "Sn 5p": 12, "Hf 5d": 9, "Sn 5s": 2, "the rest": 23}, "states_at_the_fermi_level_per_eV_per_atom_of_its_element": {"Hf 5d": 0.14, "Rh 4d": 0.21, "Zn 3d": 0.004, "Sn 5s": 0.03, "Sn 5p": 0.18}}, "ground_state": {"method": "r²SCAN", "program": "our DFT code", "energy_above_hull_meV_per_atom": 0, "magnetic_order": "none"}, "notes_on_the_results": {"notes": ["Within 1.5 eV of the Fermi level the density of states, per eV and atom and averaged over about 0.1 eV, is highest (1.00) at the lower end of that range. Within 1.5 eV of the Fermi level it is lowest (0.19) at −0.35 eV."]}, "run_times": {"this_property": ["Our DFT code, r²SCAN single point with density of states (8 atoms, 384 k-points, 2,250-point k-mesh for the density of states): 40 s on 4 vCPUs (AMD EPYC)."]}}